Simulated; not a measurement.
{"formula": "BeVF4", "space_group": "Cmcm", "property": "magnetic ordering temperature, exchange couplings and magnons", "method": {"name": "r²SCAN+U (U = 1 eV on V) fit to collinear orders' energies, with a classical Monte Carlo", "program": "The DFT code and UppASD 6.0.2", "known_error": "On oxides and fluorides with a U it was mostly too low, and came within a quarter of the measured ordering temperature for 7 of 9 in our first test but only 1 of 11 in a second, where it gave 0.1 to 2 times the measured one, and it was far too high for a ferromagnetic iodide."}, "notes": ["The couplings are from the energies of collinear orders, with the relaxed crystal held. 15 runs were made, in cells of up to 24 atoms. The k-meshes have 30 to 60 points.", "The magnons are from linear spin-wave theory without anisotropy.", "The Curie–Weiss temperature is much rougher than an ordering temperature, and can have the wrong sign where couplings compete.", "A coupling's neighbours are the number of such pairs that an atom of its first site has, on average.", "With the same couplings, quantum spins S would have mean-field and Curie–Weiss temperatures (S + 1)/S times as large as these classical ones.", "With a U the couplings and magnons may still be too strong. Classical spins order too low, which can hide that in the temperature.", "The remaining notes are on the crystal's structure and ground state.", "In our tests on five chlorides and bromides, the gap in r²SCAN with a U was up to 1.5 eV too narrow. We have tested no fluoride, whose gap may be several eV too narrow.", "r²SCAN+U can choose the wrong magnetic order, or give one to a crystal that really has none."], "caution": "Some of these results are doubtful; see the notes after them.", "structure": {"cell": {"a": 5.348, "b": 7.901, "c": 6.491}, "sites": [["Be", "4c", 0, 0.3586, 0.25], ["V", "4a", 0, 0, 0], ["F", "8f", 0, 0.2554, 0.0534], ["F", "8g", 0.2443, 0.4737, 0.25]], "relaxed_in": "r²SCAN+U (U = 1 eV on V)", "starting_structure": "a calculated one from the Alexandria database"}, "values": {"neel_temperature_K": 10, "mean_field_temperature_K": 47, "curie_weiss_temperature_K": -48, "model_keeps_the_order": true, "magnon_bandwidth_meV": 8.2, "fastest_magnon_speed_km_per_s": 4.0, "slowest_magnon_speed_km_per_s": 0.3, "mean_spins_with_what_they_induce_μB": {"V": 3.0}, "chief_couplings": [{"pair": "V–V", "distance_Å": 3.25, "neighbours": 2, "spins": "opposed", "J_meV": -5.94}, {"pair": "V–V", "distance_Å": 4.77, "neighbours": 4, "spins": "opposed", "J_meV": -0.11}, {"pair": "V–V", "distance_Å": 5.35, "neighbours": 2, "spins": "parallel", "J_meV": -0.04}, {"pair": "V–V", "distance_Å": 5.77, "neighbours": 8, "spins": "parallel", "J_meV": 0.0}, {"pair": "V–V", "distance_Å": 6.49, "neighbours": 2, "spins": "parallel", "J_meV": -0.01}]}, "ground_state": {"method": "r²SCAN+U", "program": "dft", "energy_above_hull_meV_per_atom": 33, "magnetic_order": "antiferromagnetic"}, "notes_on_the_results": {"notes": ["They are fitted to E = −Σ J e·e over pairs of unit vectors, so a positive J favours parallel spins. There are 6 couplings, out to 6.5 Å, which take in those of longer bonds. Of the couplings, 1 is too small to tell from none, and taken as none. The fit misses the energies by 0.00 meV per spin, where those energies span 12 meV per spin.", "All of one atom's couplings add up to: V +12.2 meV. In such a sum each counts as positive where it favours this order. In the model, parallel spins lie 12 meV per spin above this order, with the structure held.", "In the model this order is stable against every small turn, so no spiral, canting or other order lies lower.", "In one direction its order has next to no stiffness, since its layers or chains are hardly coupled or since couplings cancel, and a lone layer or chain of such spins never quite orders. So the Monte Carlo's figure is only an estimate: the temperature at which the order spreads across the finite sample that was simulated, or across one of its layers. Whether and where the real crystal orders would depend on its anisotropy and on quantum fluctuations, which are left out."]}, "run_times": {"this_property": ["r²SCAN+U single point, 13 runs (spin-polarised): from 5 s (12 atoms, 60 k-points) to 23 s (24 atoms, 30 k-points) on 4 vCPUs, summing to 2.7 min.", "r²SCAN+U single point, 2 runs (24 atoms, 45 k-points, spin-polarised): 9 to 11 s each on 16 vCPUs (Intel Xeon).", "UppASD, classical Heisenberg Monte Carlo temperature scan with the model's ground state and spin waves (4 spins and 36 couplings per cell, supercells of some thousands of spins): 21 s on 16 vCPUs (AMD EPYC).", "Together these used 22 vCPU-minutes."]}}